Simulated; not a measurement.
{"formula": "LaNiRhGaSn", "space_group": "P4/nmm", "property": "plasma frequency and Fermi velocity", "method": {"name": "r²SCAN", "program": "The DFT code and BoltzTraP2 26.3.1", "known_error": "In our tests on 28 metals, its plasma frequencies missed the measured ones by 13% in the median and were mostly too high, most of all in the magnets Fe and FeSn, at 1.7 and 2.6 times the measured."}, "notes": ["BoltzTraP2 interpolated the bands from 1680 irreducible k-points. The sums over the Fermi surface are at 300 K, without spin–orbit coupling. The plasma frequency is Drude's, unscreened. All electrons are taken to have one mean free path λ, which isn't calculated. Correlations that make electrons heavier are left out."], "values": {"plasma_frequency_eV": 3.77, "rms_fermi_velocity_1e5_m_per_s": 3.63, "resistivity_times_mean_free_path_1e-16_ohm_m2": 13.4, "lowest_plasma_frequency_eV": 2.95, "highest_plasma_frequency_eV": 4.12, "resistivity_times_mean_free_path_along_best_axis_1e-16_ohm_m2": 11.3, "resistivity_times_mean_free_path_along_worst_axis_1e-16_ohm_m2": 21.5}, "structure": {"origin_choice": 2, "cell": {"a": 4.471, "c": 9.919}, "sites": [["La", "2c", 0.25, 0.25, 0.2437], ["Ni", "2a", 0.75, 0.25, 0], ["Rh", "2c", 0.25, 0.25, 0.6074], ["Ga", "2b", 0.75, 0.25, 0.5], ["Sn", "2c", 0.25, 0.25, 0.8745]], "relaxed_in": "r²SCAN", "starting_structure": "a calculated one from the Open Quantum Materials Database"}, "ground_state": {"method": "r²SCAN", "program": "dft", "energy_above_hull_meV_per_atom": 51, "magnetic_order": "none"}, "notes_on_the_results": {"notes": ["The plasma frequency is 4.12 eV in the ab plane and 2.95 along c, with a root mean square of 3.77. On their own k-mesh, these sums have 0.82 states per eV and atom at the Fermi level.", "The resistivity times λ is 11.3 × 10⁻¹⁶ Ω m² in the ab plane and 21.5 along c, with a harmonic mean of 13.4."]}, "run_times": {"this_property": ["r²SCAN single point with band energies (10 atoms, 256 k-points, bands at 50 k-points): 27 s on 4 vCPUs (Intel Xeon).", "r²SCAN single point with band energies, 9 runs (10 atoms, 256 k-points): from 9 s (bands at 320 k-points) to 39 s (bands at 840 k-points) on 16 vCPUs, summing to 3.1 min.", "BoltzTraP2, band interpolation and Boltzmann transport, 5 runs (10 atoms, 8 bands): from 3 s (270 irreducible k-points) to 23 s (1,680 irreducible k-points) on 4 vCPUs (AMD EPYC), summing to 40 s.", "Together these used 54 vCPU-minutes."]}}